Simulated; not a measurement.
{"formula": "Ba2Ru7O18", "space_group": "P-1", "property": "electric field gradients and quadrupole couplings", "method": {"name": "r²SCAN", "program": "dft", "known_error": "In our tests on 74 crystals, none a known magnet or with a U, 83 quadrupole couplings lay typically 10% from the measured ones, but small ones can be far off, and in four salts with nearly degenerate d orbitals Fe's Mössbauer splittings were mostly 1.6 to 3 times too large."}, "notes": ["The gradients are for atoms at rest. Vzz is the tensor's principal value of largest size. A coupling is the size of eQVzz/h, for the isotope's tabulated quadrupole moment Q (Stone, IAEA, INDC(NDS)-0833, 2021). A site's number counts its element's sites in the structure's order.", "The gradients are those of the magnetic state, whose order, uneven filling of the orbitals or slight distortion can give a site a gradient or an asymmetry that the structure's symmetry forbids. Where it makes a site's atoms differ, the largest is given. An NQR line leaves out the hyperfine field of that order, which would split it.", "The remaining notes are on the crystal's structure and ground state.", "A non-collinear magnetic order, of which none was calculated, may be lower.", "r²SCAN can choose the wrong magnetic order, or give one to a crystal that really has none."], "caution": "Some of these results are doubtful; see the notes after them.", "structure": {"cell": {"a": 6.775, "b": 7.16, "c": 7.507, "alpha": 93.48, "beta": 94.39, "gamma": 115.28}, "sites": [["Ba", "2i", 0.3193, 0.691, 0.1255], ["Ru", "1a", 0, 0, 0], ["Ru", "2i", 0.176, 0.3841, 0.6998], ["Ru", "2i", 0.1973, 0.8772, 0.6823], ["Ru", "2i", 0.3917, 0.2775, 0.3822], ["O", "2i", 0.0849, 0.2675, 0.9146], ["O", "2i", 0.0868, 0.7688, 0.4459], ["O", "2i", 0.1, 0.1297, 0.2529], ["O", "2i", 0.0999, 0.6011, 0.7702], ["O", "2i", 0.2727, 0.9943, 0.9276], ["O", "2i", 0.2902, 0.1738, 0.612], ["O", "2i", 0.3169, 0.512, 0.4854], ["O", "2i", 0.4801, 0.5605, 0.81], ["O", "2i", 0.4927, 0.9129, 0.6673]], "relaxed_in": "r²SCAN", "starting_structure": "a calculated one from the Materials Project"}, "values": {"sites": {"Ba": {"Vzz_1e21_V_per_m2": 4.78, "asymmetry": 0.98, "isotope": "137Ba", "quadrupole_coupling_size_MHz": 27.3, "highest_NQR_line_MHz": 15.7}, "Ru1": {"Vzz_1e21_V_per_m2": 13.9, "asymmetry": 0.56, "isotope": "101Ru", "quadrupole_coupling_size_MHz": 155, "highest_NQR_line_MHz": 44.0}, "Ru2": {"Vzz_1e21_V_per_m2": -4.28, "asymmetry": 0.43, "isotope": "101Ru", "quadrupole_coupling_size_MHz": 47.6, "highest_NQR_line_MHz": 13.8}, "Ru3": {"Vzz_1e21_V_per_m2": -3.84, "asymmetry": 0.56, "isotope": "101Ru", "quadrupole_coupling_size_MHz": 42.7, "highest_NQR_line_MHz": 12.1}, "Ru4": {"Vzz_1e21_V_per_m2": -3.2, "asymmetry": 0.67, "isotope": "101Ru", "quadrupole_coupling_size_MHz": 35.6, "highest_NQR_line_MHz": 9.94}, "O1": {"Vzz_1e21_V_per_m2": 6.28, "asymmetry": 0.23, "Vzz_axis": "at 18° to its shortest bond (to Ru)", "isotope": "17O", "quadrupole_coupling_size_MHz": 3.89, "highest_NQR_line_MHz": 1.15}, "O2": {"Vzz_1e21_V_per_m2": 3.94, "asymmetry": 0.39, "Vzz_axis": "at 16° to its shortest bond (to Ru)", "isotope": "17O", "quadrupole_coupling_size_MHz": 2.44, "highest_NQR_line_MHz": 0.711}, "O3": {"Vzz_1e21_V_per_m2": -6.07, "asymmetry": 0.77, "Vzz_axis": "at 89° to its shortest bond (to Ru)", "isotope": "17O", "quadrupole_coupling_size_MHz": 3.75, "highest_NQR_line_MHz": 1.03}, "O4": {"Vzz_1e21_V_per_m2": 8.5, "asymmetry": 0.84, "Vzz_axis": "along b", "isotope": "17O", "quadrupole_coupling_size_MHz": 5.26, "highest_NQR_line_MHz": 1.43}, "O5": {"Vzz_1e21_V_per_m2": 4.1, "asymmetry": 0.9, "Vzz_axis": "at 35° to its shortest bond (to Ru)", "isotope": "17O", "quadrupole_coupling_size_MHz": 2.54, "highest_NQR_line_MHz": 0.683}, "O6": {"Vzz_1e21_V_per_m2": -6.88, "asymmetry": 0.51, "Vzz_axis": "at 82° to its shortest bond (to Ru)", "isotope": "17O", "quadrupole_coupling_size_MHz": 4.26, "highest_NQR_line_MHz": 1.22}, "O7": {"Vzz_1e21_V_per_m2": -3.21, "asymmetry": 0.45, "Vzz_axis": "at 71° to its shortest bond (to Ru)", "isotope": "17O", "quadrupole_coupling_size_MHz": 1.99, "highest_NQR_line_MHz": 0.575}, "O8": {"Vzz_1e21_V_per_m2": -6.41, "asymmetry": 0.55, "Vzz_axis": "at 88° to its shortest bond (to Ru)", "isotope": "17O", "quadrupole_coupling_size_MHz": 3.97, "highest_NQR_line_MHz": 1.13}, "O9": {"Vzz_1e21_V_per_m2": 7.16, "asymmetry": 0.25, "Vzz_axis": "at 23° to its shortest bond (to Ru)", "isotope": "17O", "quadrupole_coupling_size_MHz": 4.43, "highest_NQR_line_MHz": 1.31}}}, "ground_state": {"method": "r²SCAN", "program": "dft", "energy_above_hull_meV_per_atom": 0, "magnetic_order": "antiferromagnetic"}, "notes_on_the_results": {"notes": ["By Löwdin's projections, O4's p orbital along the axis of Vzz holds 1.48 electrons, and the two across it 1.68 each on average; O6's p orbital along the axis of Vzz holds 1.74 electrons, and the two across it 1.59 each on average; O9's p orbital along the axis of Vzz holds 1.48 electrons, and the two across it 1.65 each on average. These counts move charge from anions to cations, so they compare only between sites with like neighbours, and to about 0.03 electron. So small an imbalance says little about the gradient.", "Where the asymmetry is near 1, Vzz's sign and axis say little.", "The remaining notes are on the crystal's structure and ground state.", "Against the structure on which the magnetic orders were first compared, the lowest one's relaxation shifts atoms by up to 0.07 Å.", "Without a U, the gap in r²SCAN of a compound with moments on an open d shell can be several times too narrow.", "The ground state leaves out spin–orbit coupling, which is strong on Ru, and can change or remove the moments, and with them the order and any gap."]}, "run_times": {"this_property": ["r²SCAN single point with electric field gradients (54 atoms, 90 k-points, spin-polarised): 2.4 min on 16 vCPUs (Intel Xeon).", "r²SCAN single point (54 atoms, 90 k-points, spin-polarised): 5.4 min on 16 vCPUs (Intel Xeon).", "Together these used 2.1 vCPU-hours."]}}